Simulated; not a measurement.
{"formula": "Na3LiTh2S6", "space_group": "C2/m", "property": "spin–orbit splittings at the band edges", "method": {"name": "r²SCAN with spin–orbit coupling", "program": "dft", "known_error": "In our tests on 11 semiconductors with no atom heavier than tellurium, r²SCAN's split-off energies were typically 5% under the measured ones (in Carrier and Wei, arXiv:cond-mat/0403409), while its gaps are usually too narrow, and its spin splittings have had only one test against measurement (Sakano et al., arXiv:1205.3005)."}, "notes": ["The bands, and so the gap, were made self-consistent with spin–orbit coupling, with no atom moved.", "The crystal has an inversion, which with time reversal keeps every level twofold, so no band's spins are split.", "Coordinates of k are in the reciprocal axes of the conventional cell.", "The remaining notes are on the crystal's structure and ground state.", "The gap in r²SCAN is typically 20 to 30% too narrow, by our tests."], "structure": {"cell": {"a": 7.071, "b": 12.23, "c": 7.009, "beta": 109.6}, "sites": [["Na", "2a", 0, 0, 0], ["Na", "4g", 0, 0.3389, 0], ["Li", "2d", 0, 0.5, 0.5], ["Th", "4h", 0, 0.1672, 0.5], ["S", "4i", 0.2355, 0, 0.7327], ["S", "8j", 0.2485, 0.3292, 0.7322]], "relaxed_in": "r²SCAN", "starting_structure": "a calculated one, made by putting other elements into a structure from the Materials Project or the Crystallography Open Database and relaxing it with the learned potential PET-OMat"}, "values": {"r²SCAN_gap_without_the_coupling_eV": 3.26, "r²SCAN_gap_with_the_coupling_eV": 3.21, "valence_top_at": "zone-boundary point k = (0, 0, 0.5)", "conduction_bottom_at": "zone-boundary point k = (0, 1, 0)", "valence_spin_splitting_meV": 0, "valence_spin_splitting_coefficient_α_eV_Å": 0, "conduction_spin_splitting_meV": 0, "conduction_spin_splitting_coefficient_α_eV_Å": 0}, "ground_state": {"method": "r²SCAN", "program": "dft", "energy_above_hull_meV_per_atom": 14, "magnetic_order": "none"}, "notes_on_the_results": {"notes": ["Without the coupling, the valence edge at the zone-boundary point k = (0.5, 0.5, −0.5) has three levels within 109 meV. With it, the second pair of levels there lies 81 meV lower than the first, and the third 139 meV lower. The closest fit to one threefold level has a split-off energy of 65 meV. That doesn't count as a value, since without the coupling another level lies only 192 meV beyond them, and may be among those pairs.", "Without the coupling, the conduction edge isn't a threefold level that lies clear of the other bands, so it gets no split-off energy."]}, "run_times": {"this_property": ["r²SCAN+SOC single point with band energies (12 atoms, 36 k-points, with a search for the band edges over many further k-points): 19 s on 16 vCPUs (Intel Xeon)."]}}